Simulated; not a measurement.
{"formula": "ScMgZrTi", "space_group": "P4mm", "property": "magnetic ground state among collinear orders", "method": {"name": "r²SCAN", "program": "dft", "known_error": "On metals with no moment on V to Ni or in an f shell in our tests, it told rightly whether a magnet has a net moment or is an antiferromagnet in 4 of 7, gave moments to 7 of 18 that have no magnetic order, and made weak magnets' moments several times too large. Its competing phases and elements may have used any of our builds. Put on one zero, their energies agreed within 0.13 meV per atom in nine of ten, but about one magnetic run in fifty ended in another state."}, "notes": ["The moments are spins alone, and a site's is that within a sphere whose radius is about 0.4 of its atom's shortest bond."], "caution": "Some of these results are doubtful; see the notes after them.", "structure": {"cell": {"a": 3.067, "c": 9.315}, "sites": [["Sc", "1a", 0, 0, 0], ["Mg", "1b", 0.5, 0.5, 0.2712], ["Zr", "1a", 0, 0, 0.542], ["Ti", "1b", 0.5, 0.5, 0.7638]], "relaxed_in": "r²SCAN", "starting_structure": "a calculated one from the Alexandria database"}, "values": {"magnetic_order": "antiferromagnetic", "kind_of_order_is_decided_in_this_method": false, "net_moment_μB_per_formula_unit": 0.0, "site_moments_μB": {"Sc": [0.29, -0.29], "Ti": [0.37, -0.37]}, "list_of_orders": [{"order": "the ground state's order (spins opposed in none of the Sc–Sc pairs at 3.06 Å, none of the Ti–Ti pairs at 3.06 Å and all of the Sc–Ti pairs at 7.46 Å)", "energy_meV_per_magnetic_atom": -1.8}, {"order": "parallel spins", "energy_meV_per_magnetic_atom": 0}, {"order": "spins opposed in all of the Ti–Ti pairs at 3.06 Å (no moment on Sc and 0.7 μB on Ti)", "energy_meV_per_magnetic_atom": 3.6}]}, "ground_state": {"method": "r²SCAN", "program": "dft", "energy_above_hull_meV_per_atom": 66}, "notes_on_the_results": {"notes": ["By their coarse meshes of k-points, the list's energies can be several meV off.", "The magnetic order is undecided, since the lowest states are too close to rank with confidence. One of them has a net moment of 0.9 μB per formula unit, and the values are for another. Spins are parallel out to 6.87 Å, and opposed in all of the Sc–Ti pairs at 7.44 Å and in none at 8.12 Å. The spins form (001) layers 2.2 to 7.1 Å apart, two up and two down. DFT often gives a metal weak moments that the real one lacks, so this one's may not be real.", "This is the lowest state found from eight collinear starts. The list's distances and energies, per Sc or Ti atom, are from rougher runs with fewer k-points, on the structure relaxed from parallel spins. With the two compared states relaxed and with the full k-points, this state lies 2.6 meV per Sc or Ti atom below parallel spins. The list leaves out further states, from +12.0 up."]}}